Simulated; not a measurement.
{"formula": "NaScTe4", "space_group": "P4/nbm", "property": "effective masses", "method": {"name": "r²SCAN+rVV10 without spin–orbit coupling or phonons, as the bare bands' conductivity masses, averaged over each edge's carriers at 300 K", "program": "The DFT code and BoltzTraP2 26.3.1", "known_error": "Our tests don't cover masses that fail their checks, or that are from a gap under 0.1 eV."}, "notes": ["Carrier masses, by BoltzTraP2 on the DFT code's bands in r²SCAN+rVV10 without spin–orbit coupling, whose gap is 0.06 eV. They are averaged over the carriers in all of a band edge's valleys at 300 K, with one relaxation time. The figures in these notes are only a guide, and aren't given as values."], "caution": "Some of these results are doubtful; see the notes after them.", "structure": {"origin_choice": 2, "cell": {"a": 6.64, "c": 7.82}, "sites": [["Na", "2a", 0.25, 0.25, 0], ["Sc", "2b", 0.25, 0.25, 0.5], ["Te", "8m", 0.1008, 0.8992, 0.2766]], "relaxed_in": "r²SCAN+rVV10", "starting_structure": "a calculated one from the Alexandria database"}, "values": {"electron_mass_mₑ": null, "hole_mass_mₑ": null}, "ground_state": {"method": "r²SCAN+rVV10", "program": "dft", "energy_above_hull_meV_per_atom": 55, "magnetic_order": "none"}, "notes_on_the_results": {"notes": ["Electrons, whose edge lies at M: 0.68 mₑ in the ab plane and 4.44 along c, with a harmonic mean of 0.95. Their density-of-states mass, with all bands and valleys, is 3.16 mₑ. Two bands meet at the edge, to within 5 meV.", "Holes, whose edge lies at Γ: 0.28 mₑ in the ab plane and 15.1 along c, with a harmonic mean of 0.41. Their density-of-states mass, with all bands and valleys, is 0.86 mₑ. At the edge's own wavevector, the next band lies 0.87 eV lower. Among the states within 0.1 eV of the edge, that vertical distance falls to about 0.77 eV.", "With a gap under 0.1 eV the masses are unsure, since a slight error in the levels could close it, or change a light mass greatly.", "The remaining notes are on the crystal's structure and ground state.", "In r²SCAN+rVV10, a gap as narrow as this crystal's is often half the real one, or less.", "Spin–orbit coupling takes the ground state's density of states at the Fermi level from 0.00 to 0.10 per eV per atom."]}, "run_times": {"this_property": ["r²SCAN+rVV10 single point with band energies, 6 runs (12 atoms, 150 k-points): from 14 s (bands at 24 k-points) to 39 s (bands at 320 k-points) on 16 vCPUs, summing to 2.8 min.", "r²SCAN+rVV10 single point with band energies (12 atoms, 150 k-points, bands at 1 k-point): 21 s on 4 vCPUs (Intel Xeon).", "BoltzTraP2, band interpolation and Boltzmann transport (12 atoms, 5 bands, 642 irreducible k-points): 8 s on 4 vCPUs (Intel Xeon).", "Together these used 46 vCPU-minutes."]}}